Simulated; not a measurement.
{"formula": "Dy6SeO12", "space_group": "R-3", "property": "band gap", "method": {"name": "HSE06, without phonons or spin–orbit coupling", "program": "our DFT code", "known_error": "In our tests on six semiconductors with 4f electrons in the core, HSE06's gap was narrower than the measured one, mostly an edge of absorption, by 0.35 eV on average and by up to 0.6."}, "notes": ["HSE06's band edges were sought on its k-mesh, at points where the ground state's bands lie at or near their edges, and where its own levels pointed to a narrower gap. So a place that symmetry doesn't fix is usually taken from those bands, and is only rough.", "Real 4f levels can lie within the gap, and absorb light below it.", "Coordinates of k are in the reciprocal axes of the conventional cell.", "The remaining notes are on the crystal's structure and ground state.", "Dy is calculated as trivalent, with its 4f electrons held in the core, so their moment and levels are left out. Its PAW file is pslibrary's, regenerated with an added f projector that was set by agreement with VASP."], "values": {"band_gap_eV": 3.75, "gap_type": "indirect", "valence_top_at": "near k = (0.44, −0.41, 0.22)", "conduction_bottom_at": "Γ", "least_direct_gap_eV": 3.91, "least_direct_gap_at": "Γ"}, "structure": {"cell": {"a": 9.656, "c": 9.272}, "sites": [["Dy", "18f", 0.0454, 0.256, 0.6448], ["Se", "3a", 0, 0, 0], ["O", "18f", 0.0348, 0.2264, 0.4034], ["O", "18f", 0.0434, 0.1775, 0.8923]], "relaxed_in": "r²SCAN", "starting_structure": "a guess, made by putting other elements into another crystal's structure, and relaxing or resizing it with learned potentials"}, "ground_state": {"method": "r²SCAN", "program": "our DFT code", "energy_above_hull_meV_per_atom": 7, "band_gap_eV": 2.6, "magnetic_order_without_4f_moments": "none"}, "run_times": {"this_property": ["Our DFT code, HSE06 single point with band energies (19 atoms, 54 k-points, bands at 3 k-points): 2.6 min on 16 vCPUs (Intel Xeon)."]}}